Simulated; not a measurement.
{"material": "amorphous In₈₈Si₆Zn₆ oxide", "nominal_atomic_percent": {"In": 35.2, "O": 60.0, "Si": 2.4, "Zn": 2.4}, "how_its_cells_were_made": "The learned potential PET-MAD-S 1.6 cooled 6 melts of about 101 atoms (starting temperature 3000 to 3500 K) at 65 to 210 K/ps, with its pressure corrected to DFT's, to 45% of their starting temperature, and then to 300 K in a few ps. VASP, in r²SCAN+rVV10 without spin, then relaxed each glass's atoms and volume at 0 K. Springs kept the hot anions from pairing. So fast a quench leaves more disorder than a real glass has, and the composition may really crystallise or unmix.", "cell": "Number 2 of 6. One cell's values scatter about the glass's.", "atoms_in_the_cell": {"In": 36, "O": 62, "Si": 3, "Zn": 2}, "structure": {"method": "A learned potential's quench, last relaxed in r²SCAN+rVV10 by our DFT code.", "cubic_cell_side_angstrom": 11.103, "positions_angstrom": {"In": [[8.0, 9.64, 1.19], [2.68, 2.87, 5.1], [2.25, 6.12, 10.62], [5.09, 0.76, 0.57], [7.96, 0.62, 7.46], [2.82, 4.59, 7.86], [8.36, 7.08, 3.4], [5.91, 9.39, 6.3], [0.16, 8.37, 2.29], [10.36, 7.65, 9.89], [11.01, 3.23, 10.1], [6.22, 4.08, 2.88], [0.49, 5.5, 4.63], [5.68, 3.8, 6.15], [2.28, 0.36, 2.09], [2.62, 1.59, 9.97], [5.35, 9.06, 2.58], [10.84, 3.21, 6.77], [0.81, 11.05, 7.95], [4.74, 1.01, 7.7], [1.98, 3.67, 1.72], [1.94, 9.38, 10.88], [5.0, 3.74, 10.77], [9.68, 8.85, 6.63], [0.85, 0.13, 4.86], [9.66, 0.08, 10.15], [9.93, 5.02, 1.45], [5.49, 0.96, 3.93], [7.79, 3.46, 8.67], [5.53, 8.98, 9.61], [8.51, 10.67, 4.07], [7.22, 6.21, 0.29], [4.0, 6.9, 5.12], [10.15, 1.71, 2.13], [2.68, 8.18, 8.15], [8.73, 5.93, 6.77]], "O": [[1.78, 3.3, 9.16], [7.9, 5.28, 2.25], [2.89, 0.14, 8.36], [1.26, 9.28, 3.9], [9.58, 3.13, 0.58], [6.2, 2.41, 1.44], [2.46, 1.08, 4.05], [9.43, 7.39, 8.07], [8.25, 1.54, 9.49], [6.99, 5.05, 7.51], [2.04, 6.92, 4.35], [2.88, 5.56, 1.43], [9.85, 3.9, 8.48], [9.3, 8.98, 2.89], [7.32, 4.03, 4.78], [0.85, 10.12, 1.38], [1.53, 3.93, 3.67], [10.49, 6.43, 2.92], [0.5, 9.73, 6.25], [5.09, 0.14, 5.77], [4.04, 7.76, 1.81], [6.48, 7.17, 9.76], [5.39, 5.35, 1.13], [4.41, 5.5, 6.59], [4.85, 1.79, 9.76], [9.28, 6.27, 11.03], [3.86, 2.84, 6.88], [4.1, 5.15, 9.51], [6.22, 10.5, 8.19], [4.36, 11.05, 2.46], [0.84, 7.58, 0.3], [6.07, 10.04, 0.24], [6.56, 2.24, 7.36], [11.08, 7.44, 5.62], [8.21, 7.44, 5.43], [7.04, 7.82, 1.83], [0.35, 1.1, 9.77], [9.04, 2.22, 6.12], [3.5, 8.24, 10.09], [0.91, 9.16, 9.05], [3.1, 11.1, 0.13], [1.74, 6.34, 8.62], [1.5, 4.31, 6.25], [10.3, 0.44, 3.75], [0.9, 1.51, 6.46], [3.48, 2.68, 0.69], [7.05, 4.11, 10.47], [9.93, 4.74, 5.64], [0.97, 1.87, 1.43], [4.73, 5.7, 3.49], [9.31, 9.25, 10.73], [4.83, 2.97, 4.21], [6.83, 10.46, 2.95], [4.9, 8.1, 7.69], [5.35, 8.37, 4.59], [7.55, 1.53, 4.17], [9.72, 10.67, 8.03], [0.69, 4.68, 0.33], [9.51, 3.17, 3.48], [8.79, 0.55, 0.99], [8.0, 10.11, 6.0], [2.69, 8.44, 6.14]], "Si": [[8.47, 2.81, 4.68], [4.25, 6.19, 2.0], [1.33, 8.27, 5.21]], "Zn": [[5.51, 6.22, 8.34], [7.8, 2.31, 0.31]]}}, "density": {"method": "The volume that VASP's r²SCAN+rVV10 gave after the learned potential's quench.", "known_error": "It was 4% from the measured density (root mean square) in 45 oxide glasses and dense films.", "g_per_cm3": 6.48}, "thermal_conductivity": {"method": "Calculated by the harmonic theory of Allen and Feldman, in r²SCAN+rVV10 without spin, by our plane-wave PAW DFT code. That relaxed the cell's atoms again at its volume, to 0.003 eV/Å, and found its force constants by perturbation theory, at 500 eV and Γ. They were interpolated to 4×4×4 wavevectors, with the long-ranged forces of the Born charges. A mode's diffusivity sums its couplings to the others by the heat flux, and we gave that sum's delta function a Gaussian's standard deviation of 1 meV, which is four spacings of the lower half of the modes. The modes have Bose–Einstein statistics, and the structure is frozen at every temperature. Anharmonicity, the long free paths of sound waves, any electrons' heat and a film's interfaces are left out.", "known_error": "It usually reads low, and it failed its check on films. For about 55 bulk oxide glasses at room temperature, it gave a median 0.8 of the measured value, and 0.65 to 1.1 for eight in ten. About a quarter of those were measured as diffusivities, which we multiplied by our own heat capacities. For 19 oxide and nitride films the median was 0.8 too, but that range was 0.5 to 1.6, and it predicted the changes between one laboratory's films no better than assuming none. In–Zn and In–Ga–Zn oxides read 0.45 to 0.75, and no oxide of Hf or Zr could be checked. Other temperatures are nearly unchecked, and the cold values can be much lower still, as Si₃N₄'s was at 100 K.", "at_300_k_w_per_m_k": 0.726, "along_x_y_and_z_at_300_k_w_per_m_k": [0.7, 0.741, 0.737], "by_temperature_w_per_m_k": {"100 K": 0.425, "150 K": 0.547, "200 K": 0.631, "250 K": 0.687, "300 K": 0.726, "400 K": 0.772, "500 K": 0.797, "600 K": 0.812}}, "dielectric_response": {"method": "Perturbation theory in r²SCAN+rVV10 by our DFT code, on a shifted 2×2×2 mesh, with the ions' part from the harmonic modes at Γ. One soft mode can dominate that part in a cell.", "known_error": "These weren't themselves checked against measurements. In 356 oxide cells both constants were a median 2% above those of a method in VASP, whose static constant erred by about 25% against measured oxides. That one was 1.6 to 1.8 times too high for five of nine films with much La or Zr, and only 0.4 to 0.6 of the four highest measured constants, those of Nb₂O₅, SrTa₂O₆, LaLuO₃ and a bismuth borate.", "electronic_dielectric_constant": 4.26, "static_dielectric_constant": 13.4, "mean_born_charges_e": {"In": 3.22, "O": -2.11, "Si": 3.35, "Zn": 2.22}}, "notes_on_the_results": {"remarks": ["1 of the 6 melts showed Bragg peaks at first, and ended amorphous only when cooled again, faster."]}, "run_times": ["r²SCAN+rVV10 relaxation, perturbation theory with a field and Allen–Feldman sums in our DFT code (103 atoms): 652 s on 16 vCPUs (AMD EPYC)."]}